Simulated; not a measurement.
{"formula": "Ca3N2", "space_group": "R-3c", "property": "point defect", "of": {"defect": "interstitial Li"}, "method": {"name": "r²SCAN supercell at one k-point, searched from several starting structures in PBEsol, corrected for its size, and set against HSE06's band edges", "program": "VASP 6.6.1, with our DFT code for the band edges and the permittivity, and pydefect 0.10.1 for the correction"}, "notes": ["Charges from +1 to −1 were calculated, in a supercell of 60 atoms whose images lie 10.9 Å apart. There, at one mean-value k-point, away from Γ, VASP relaxed six defect structures with PBEsol, and then, with r²SCAN, the best at each charge that the defect held. A relaxation stops, often at its first step in the second functional, once it is predicted to gain under 4 meV more in the first or 8 meV in the second, and that gain is counted. One that runs out of steps may have up to 50 meV left. The size correction (after Kumagai and Oba) uses a static permittivity of 13 to 20 by axis.", "Only its likeliest places were calculated, so a lower one may have been missed. Only the nearest neighbours are listed, so longer bonds may be left out.", "The remaining notes are on the crystal's structure and ground state.", "A real form can lie above another if it is made at high pressure or temperature. DFT can also misrank two forms, as r²SCAN puts rutile above anatase, and hcp Co above bcc.", "The gap in r²SCAN is typically 20 to 30% too narrow, by our tests."], "caution": "The crystal's structure or ground state is in some doubt; see the notes after the results.", "structure": {"cell": {"a": 6.162, "c": 16.507}, "sites": [["Ca", "18e", 0.2991, 0, 0.25], ["N", "12c", 0, 0, 0.1461]], "relaxed_in": "r²SCAN", "starting_structure": "a calculated one from the Materials Project"}, "values": {"host_band_gap_eV": 1.72, "stable_charges": [1, 0], "transition_levels": [{"charges": "+1/0", "above_valence_band_eV": 1.7, "below_conduction_band_eV": 0.02, "kind": "shallow donor"}], "formation_energy_with_fermi_level_at_valence_band_top_eV": {"+1": -0.16, "0": 1.53}, "formation_energy_with_fermi_level_in_mid_gap_eV": 0.69, "growth_for_these_energies": {"favours_the_defect": "most", "chemical_potentials_from_elements_at_0_K_eV": {"Li": -0.34}, "in_equilibrium_with": ["solid Ca₂N from the Materials Project", "solid LiCaN from the Materials Project"]}}, "ground_state": {"method": "r²SCAN", "program": "our DFT code", "energy_above_hull_meV_per_atom": 17, "magnetic_order": "none"}, "notes_on_the_results": {"notes": ["Aligned by the mean electrostatic potential, HSE06's valence-band top lies 0.50 eV below r²SCAN's, and its conduction-band bottom 0.01 eV above r²SCAN's, whose gap is 1.21 eV with the supercell's settings. Unless it is said below, a deep level stays put while those edges move, so its depth changes by that edge's shift.", "The level (+1/0) is shallow: no deeper state of its electron was found by a search that began in PBEsol, and a hydrogen-like model with a calculated band mass of 0.3 free-electron masses binds it by roughly 0.018 eV.", "At a charge of +1, it has 2 N at 2.03 Å.", "From its element at 0 K, whatever else that would form, it costs 0.34 eV less.", "N₂ is taken as no richer than at 1000 K and 1 bar, and all else is at 0 K. With the Fermi level less than 0.16 eV above the valence-band top its energy is below zero, so it would form until it had pushed the Fermi level back.", "The remaining notes are on the crystal's structure and ground state.", "The crystal lies 17 meV per atom above another structure of this formula, one from the Materials Project in space group Ia-3."], "on_the_method": {"known_error": "This sort of defect wasn't checked systematically, but donors' levels deeper than 0.1 eV were 0.4 eV from measured ones on average, and anion vacancies' 0.6 eV; formation energies were 0.5 eV off for Schottky and Frenkel pairs, nearly all in halides, and a like calculation of neutral oxygen vacancies was 0.8 eV off."}}, "run_times": {"this_property": ["Our DFT code, r²SCAN single point (10 atoms, 4×4×4 k-mesh): 5 s on 4 vCPUs (Intel Xeon 6975P-C).", "Our DFT code, HSE06 single point with band energies (10 atoms, 108 k-points, bands at 1 k-point): 48 s on 16 vCPUs (Intel Xeon).", "Our DFT code, r²SCAN single point with band energies (10 atoms, 100 k-points, bands at 4 k-points): 6 s on 4 vCPUs (Intel Xeon).", "Our DFT code, r²SCAN DFPT Γ-point phonons, permittivity and Born charges with their ground state (10 atoms, 5×5×5 k-mesh, further k-points of its own for the field's response): 27 s on 16 vCPUs (AMD EPYC).", "pydefect, finite-size charge corrections, 6 runs: 2 to 4 s each on 4 vCPUs (Intel Xeon), summing to 18 s.", "Its runs, timed or not, include those on the perfect crystal, and any on an element, but not those behind its hull of competing phases."]}}